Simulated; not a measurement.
{"material": "PtTe on GaN(000-1)", "family": "contacts to nitride semiconductors", "design": {"semiconductor": "GaN", "face": "(000-1)", "contact": "PtTe"}, "name": "PtTe on GaN(000-1)", "semiconductor": "GaN", "semiconductor_face": "(000-1)", "contact": "PtTe", "contact_structure": "relaxed from COD 8104022", "contact_space_group": "R-3m", "spin": "none, so any magnetic order is left out", "terminating_element": null, "segregated_element": null, "method": "Periodic cells of alternating semiconductor and contact, each with two interfaces and its own orientation of the contact, which takes the strain. The learned potential PET-MAD chose each cell's endings and arrangement. Our DFT code then relaxed all but the semiconductor's middle in r²SCAN (PAW, 480 eV). That build's own runs of the bulk crystals set its energies and levels against tables of the crystals' lattices, energies of formation and HSE06 band edges. Those tables and the comparison with measurements were made beforehand, with older builds of our DFT code. The potential searched cell 2 twice, on slabs with 6 and with 12 Å of the contact, and the first structure was kept unless the second was over 0.02 J/m² lower by that potential. A barrier joins r²SCAN's Fermi level to the bulk's HSE06 band edges through the electrostatic potential in that middle, with spin–orbit coupling in the valence edge. It is the named face's, and the interface energy is the mean of that face's and the opposite one's. The interface energy is against the bulk semiconductor and the strained contact, whose strain energy is the learned potential's, at the chemical potentials given, which are in the middle of any range that is left free, and against the pure element for any added atoms. That with no reservoir has each cell at the potentials that favour it least, of those that the two crystals allow. A relaxation has settled once its forces are under 0.12 eV/Å and the next step promises under 0.03 eV, or once they are under 0.35 eV/Å and two steps have gained under 0.03 eV.", "check_against_measurements": {"summary": "This method failed its comparison with measurements on such contacts. Against published electron barriers of 13 contacts on GaN and AlN, it was 1.16 eV off (root mean square), though studies of n-type and p-type layers differ by more than that among themselves. Within one study, the difference between two contacts was 1.00 eV off, which is worse than the 0.42 eV of predicting none. AlGaN₂, BN, most compounds and interface energies are unchecked. That comparison came before the search was made to favour stoichiometric faces, and a rerun of most of its cases was still worse than predicting none. The calculated gaps of GaN and AlN are 3.15 and 5.61 eV, against a measured 3.43 (Liu et al., MRS Proceedings) and 6.02 (Physical Review B 82, 075208, 2010). So these values are this method's, and aren't known to be a real contact's.", "properties": {}}, "notes": ["on this polar face the barrier is rough, as the potential's slope in the semiconductor's middle is followed in a straight line to the face", "every interface is clean and at 0 K; the search lets the outer 3 to 4 Å of each crystal mix, which for a reactive metal can take up most or all of the contact, as that may be only 11 Å thick", "the search is short and can miss the lowest arrangement, and the barriers have no image lowering or band bending", "the k-mesh is shifted to leave out the zone's centre, so states at a band's very edge aren't sampled; a negative barrier means that the Fermi level lies in the band, and its size is rough", "VASP supplied the band edges' small steps from the k-mesh to the true extrema, and the spin–orbit shift", "in choosing the cells, any more or less N than a stoichiometric face has was priced at whichever end of the semiconductor's range of chemical potentials favours it least", "the search could add or remove outer atoms, so the element that meets the contact needn't be the one that usually ends this face"], "electron_barrier_eV": 1.58, "hole_barrier_eV": 1.57, "hse06_band_gap_eV": 3.15, "interface_energy_J_per_m2": 1.22, "interface_energy_with_no_reservoir_J_per_m2": 1.57, "values_are": "means over the cells", "cells_without_a_result": 0, "barrier_standard_error_eV": 0.19, "barrier_standard_error_is": "from the 0.27 eV by which such a contact's cells usually scatter", "chemical_potentials_against_the_elements_eV": {"Ga": -0.65, "N": -0.65, "Pt": -0.38, "Te": -0.38}, "cells": [{"contact_face": "(0001)", "contact_strains_percent": [6.1, 6.1], "area_angstrom2": 61.6, "formula": "Ga60N56Pt16Te16", "electron_barrier_eV": 1.58, "hole_barrier_eV": 1.57, "interface_energy_J_per_m2": 1.01, "rough_electron_barrier_at_the_opposite_face_eV": 1.06, "k_mesh": [4, 4, 1], "largest_force_eV_per_angstrom": 0.065, "relaxation_settled": true, "thickest_mixed_layer_angstrom": 0.0, "contact_atoms": 32, "contact_atoms_over_3.6_angstrom_from_the_semiconductors": 16, "structure_from_the_learned_potential": {"lattice_angstrom": [[6.377, 5.523, 0.0], [-7.971, 2.761, 0.0], [2.941, 0.747, 35.083]], "species": ["Te", "Pt", "Te", "Te", "Te", "Pt", "Pt", "Ga", "Ga", "Ga", "Ga", "Ga", "Ga", "Ga", "N", "N", "N", "N", "N", "N", "N", "Ga", "Ga", "Ga", "Ga", "Ga", "Ga", "Ga", "N", "N", "N", "N", "N", "N", "N", "Ga", "Ga", "Ga", "Ga", "Ga", "Ga", "Ga", "N", "N", "N", "N", "N", "N", "N", "Ga", "Ga", "Ga", "Ga", "Ga", "Ga", "Ga", "N", "N", "N", "N", "N", "N", "N", "Ga", "Ga", "Ga", "Ga", "Ga", "Ga", "Ga", "N", "N", "N", "N", "N", "N", "N", "Ga", "Ga", "Ga", "Ga", "Ga", "Ga", "Ga", "N", "N", "N", "N", "N", "N", "N", "Ga", "Ga", "Ga", "Ga", "Ga", "Ga", "Ga", "N", "N", "N", "N", "N", "N", "N", "Ga", "Ga", "Ga", "Ga", "Ga", "Ga", "Ga", "N", "N", "N", "N", "N", "N", "N", "Ga", "Ga", "Ga", "Pt", "Ga", "Pt", "Pt", "Pt", "Pt", "Te", "Te", "Te", "Te", "Te", "Te", "Te", "Te", "Pt", "Pt", "Pt", "Pt", "Pt", "Pt", "Pt", "Pt", "Te", "Te", "Te", "Te"], "cartesian_positions_angstrom": [[-0.35, 0.386, -13.291], [-1.612, 2.68, -13.3], [-0.741, 5.173, -13.281], [-4.619, 2.453, -13.265], [2.466, 3.415, -13.252], [3.359, 5.884, -13.106], [-3.322, 4.777, -13.07], [-1.596, 2.741, -10.811], [-3.198, 5.487, -10.692], [1.635, 2.803, -10.702], [-0.038, 5.493, -10.682], [-0.022, 0.027, -10.673], [3.198, 5.532, -10.669], [-4.78, 2.74, -10.641], [-6.371, 3.706, -10.095], [-1.612, 6.458, -10.073], [0.004, 3.653, -10.079], [1.558, 6.408, -10.057], [-3.176, 3.649, -10.036], [-1.602, 0.938, -10.024], [3.223, 3.696, -10.015], [-0.003, 3.666, -8.106], [-1.602, 6.444, -8.092], [-6.375, 3.689, -8.098], [-3.176, 3.67, -8.084], [-1.599, 0.93, -8.079], [1.583, 6.426, -8.082], [3.201, 3.683, -8.068], [-4.787, 2.754, -7.479], [-0.013, 5.509, -7.476], [0.003, 0.001, -7.475], [1.596, 2.761, -7.47], [-3.183, 5.514, -7.458], [3.185, 5.525, -7.455], [-1.588, 2.76, -7.451], [-4.784, 2.76, -5.509], [-3.186, 5.52, -5.499], [-1.591, 2.761, -5.497], [-0.003, 5.519, -5.509], [0.002, -0.0, -5.508], [1.594, 2.761, -5.505], [3.188, 5.524, -5.497], [-6.376, 3.681, -4.878], [3.188, 3.68, -4.876], [-3.191, 3.678, -4.875], [-1.593, 6.443, -4.877], [-1.592, 0.918, -4.875], [0.002, 3.681, -4.874], [1.59, 6.442, -4.878], [-6.377, 3.682, -2.917], [3.188, 3.682, -2.917], [-3.188, 3.682, -2.917], [-1.594, 6.443, -2.917], [-1.594, 0.92, -2.917], [0.0, 3.682, -2.917], [1.594, 6.443, -2.917], [-4.783, 2.761, -2.277], [-3.188, 5.522, -2.277], [-1.594, 2.761, -2.277], [0.0, 5.522, -2.277], [0.0, 0.0, -2.277], [1.594, 2.761, -2.277], [3.188, 5.522, -2.277], [-4.783, 2.761, -0.32], [-3.188, 5.522, -0.32], [-1.594, 2.761, -0.32], [0.0, 5.522, -0.32], [0.0, 0.0, -0.32], [1.594, 2.761, -0.32], [3.188, 5.522, -0.32], [-6.377, 3.682, 0.32], [3.188, 3.682, 0.32], [-3.188, 3.682, 0.32], [-1.594, 6.443, 0.32], [-1.594, 0.92, 0.32], [0.0, 3.682, 0.32], [1.594, 6.443, 0.32], [-6.377, 3.682, 2.277], [3.188, 3.682, 2.277], [-3.188, 3.682, 2.277], [-1.594, 6.443, 2.277], [-1.594, 0.92, 2.277], [0.0, 3.682, 2.277], [1.594, 6.443, 2.277], [-4.783, 2.761, 2.917], [-3.188, 5.522, 2.917], [-1.594, 2.761, 2.917], [0.0, 5.522, 2.917], [0.0, 0.0, 2.917], [1.594, 2.761, 2.917], [3.188, 5.522, 2.917], [-4.779, 2.747, 4.873], [-3.195, 5.512, 4.886], [-1.609, 2.758, 4.868], [0.002, 5.537, 4.875], [0.005, 0.0, 4.862], [1.603, 2.789, 4.853], [3.201, 5.524, 4.884], [-6.37, 3.711, 5.452], [3.192, 3.689, 5.541], [-3.204, 3.666, 5.535], [-1.607, 6.447, 5.501], [-1.574, 0.92, 5.516], [-0.011, 3.682, 5.459], [1.609, 6.432, 5.53], [-0.05, 3.701, 7.391], [-3.272, 3.609, 7.518], [-6.37, 3.761, 7.375], [-1.61, 6.456, 7.47], [-1.481, 0.926, 7.476], [3.198, 3.7, 7.515], [1.617, 6.432, 7.52], [-4.918, 2.726, 8.133], [-0.019, 5.504, 8.009], [-1.605, 2.768, 8.08], [-3.214, 5.473, 8.109], [1.551, 2.844, 8.092], [-7.846, 2.762, 8.12], [3.29, 5.545, 8.143], [0.002, 7.979, 9.718], [1.194, 3.302, 9.99], [-3.01, 5.099, 10.028], [-0.336, 5.421, 10.086], [3.888, 5.747, 10.017], [-1.598, 2.688, 10.214], [-5.385, 4.307, 11.189], [-2.256, 7.191, 11.274], [1.953, 5.489, 11.514], [-3.609, 2.483, 11.985], [-0.002, 1.396, 12.013], [3.509, 3.731, 12.542], [-0.552, 5.501, 12.658], [1.04, 3.358, 15.232], [-2.932, 4.74, 15.247], [4.233, 6.103, 15.24], [0.249, 7.506, 15.244], [-1.345, 2.879, 16.341], [-5.323, 4.305, 16.333], [1.831, 5.66, 16.326], [-2.129, 7.047, 16.344], [3.449, 3.851, 17.723], [-0.554, 5.189, 17.746], [0.268, 1.053, 17.75], [-3.746, 2.434, 17.716], [1.08, 3.37, 18.893], [-2.962, 4.744, 18.781], [4.25, 6.146, 18.805], [0.248, 7.479, 18.81]]}, "structure_relaxed_in_r2scan": {"lattice_angstrom": [[6.377, 5.523, 0.0], [-7.971, 2.761, 0.0], [2.915, 0.687, 35.04]], "species": ["Te", "Pt", "Te", "Te", "Te", "Pt", "Pt", "Ga", "Ga", "Ga", "Ga", "Ga", "Ga", "Ga", "N", "N", "N", "N", "N", "N", "N", "Ga", "Ga", "Ga", "Ga", "Ga", "Ga", "Ga", "N", "N", "N", "N", "N", "N", "N", "Ga", "Ga", "Ga", "Ga", "Ga", "Ga", "Ga", "N", "N", "N", "N", "N", "N", "N", "Ga", "Ga", "Ga", "Ga", "Ga", "Ga", "Ga", "N", "N", "N", "N", "N", "N", "N", "Ga", "Ga", "Ga", "Ga", "Ga", "Ga", "Ga", "N", "N", "N", "N", "N", "N", "N", "Ga", "Ga", "Ga", "Ga", "Ga", "Ga", "Ga", "N", "N", "N", "N", "N", "N", "N", "Ga", "Ga", "Ga", "Ga", "Ga", "Ga", "Ga", "N", "N", "N", "N", "N", "N", "N", "Ga", "Ga", "Ga", "Ga", "Ga", "Ga", "Ga", "N", "N", "N", "N", "N", "N", "N", "Ga", "Ga", "Ga", "Pt", "Ga", "Pt", "Pt", "Pt", "Pt", "Te", "Te", "Te", "Te", "Te", "Te", "Te", "Te", "Pt", "Pt", "Pt", "Pt", "Pt", "Pt", "Pt", "Pt", "Te", "Te", "Te", "Te"], "cartesian_positions_angstrom": [[-0.389, 0.383, -13.288], [-1.594, 2.692, -13.288], [-0.762, 5.188, -13.272], [-4.639, 2.45, -13.293], [2.428, 3.401, -13.249], [3.327, 5.864, -13.128], [-3.34, 4.777, -13.085], [-1.584, 2.74, -10.798], [-3.198, 5.492, -10.724], [1.638, 2.807, -10.705], [-0.038, 5.497, -10.696], [-0.026, 0.024, -10.678], [3.197, 5.528, -10.698], [-4.774, 2.74, -10.665], [-6.368, 3.704, -10.102], [-1.614, 6.456, -10.068], [0.01, 3.66, -10.072], [1.562, 6.409, -10.062], [-3.171, 3.651, -10.041], [-1.606, 0.936, -10.02], [3.227, 3.697, -10.014], [0.002, 3.67, -8.109], [-1.602, 6.445, -8.101], [-6.372, 3.691, -8.111], [-3.175, 3.673, -8.095], [-1.6, 0.93, -8.084], [1.586, 6.427, -8.096], [3.205, 3.686, -8.077], [-4.785, 2.755, -7.477], [-0.01, 5.514, -7.471], [0.007, 0.004, -7.472], [1.601, 2.762, -7.466], [-3.18, 5.515, -7.453], [3.185, 5.527, -7.449], [-1.585, 2.764, -7.448], [-4.784, 2.76, -5.513], [-3.185, 5.52, -5.502], [-1.59, 2.762, -5.5], [-0.002, 5.519, -5.511], [0.004, -0.0, -5.511], [1.595, 2.76, -5.508], [3.188, 5.524, -5.499], [-6.375, 3.681, -4.875], [3.19, 3.681, -4.872], [-3.19, 3.678, -4.872], [-1.592, 6.444, -4.873], [-1.591, 0.919, -4.872], [0.004, 3.682, -4.871], [1.591, 6.443, -4.874], [-6.377, 3.682, -2.917], [3.188, 3.682, -2.917], [-3.188, 3.682, -2.917], [-1.594, 6.443, -2.917], [-1.594, 0.92, -2.917], [0.0, 3.682, -2.917], [1.594, 6.443, -2.917], [-4.783, 2.761, -2.277], [-3.188, 5.522, -2.277], [-1.594, 2.761, -2.277], [0.0, 5.522, -2.277], [0.0, 0.0, -2.277], [1.594, 2.761, -2.277], [3.188, 5.522, -2.277], [-4.783, 2.761, -0.32], [-3.188, 5.522, -0.32], [-1.594, 2.761, -0.32], [0.0, 5.522, -0.32], [0.0, 0.0, -0.32], [1.594, 2.761, -0.32], [3.188, 5.522, -0.32], [-6.377, 3.682, 0.32], [3.188, 3.682, 0.32], [-3.188, 3.682, 0.32], [-1.594, 6.443, 0.32], [-1.594, 0.92, 0.32], [0.0, 3.682, 0.32], [1.594, 6.443, 0.32], [-6.377, 3.682, 2.277], [3.188, 3.682, 2.277], [-3.188, 3.682, 2.277], [-1.594, 6.443, 2.277], [-1.594, 0.92, 2.277], [0.0, 3.682, 2.277], [1.594, 6.443, 2.277], [-4.783, 2.761, 2.917], [-3.188, 5.522, 2.917], [-1.594, 2.761, 2.917], [0.0, 5.522, 2.917], [0.0, 0.0, 2.917], [1.594, 2.761, 2.917], [3.188, 5.522, 2.917], [-4.772, 2.755, 4.871], [-3.192, 5.517, 4.885], [-1.599, 2.762, 4.872], [0.01, 5.538, 4.872], [0.009, 0.008, 4.861], [1.608, 2.797, 4.853], [3.211, 5.528, 4.886], [-6.364, 3.72, 5.451], [3.197, 3.693, 5.549], [-3.195, 3.673, 5.529], [-1.599, 6.452, 5.489], [-1.564, 0.926, 5.524], [-0.0, 3.689, 5.468], [1.617, 6.439, 5.521], [-0.038, 3.72, 7.406], [-3.25, 3.609, 7.509], [-6.355, 3.789, 7.371], [-1.588, 6.47, 7.444], [-1.463, 0.939, 7.491], [3.208, 3.708, 7.527], [1.631, 6.447, 7.499], [-4.902, 2.743, 8.115], [0.001, 5.533, 8.002], [-1.584, 2.777, 8.075], [-3.193, 5.48, 8.095], [1.564, 2.858, 8.13], [-7.822, 2.766, 8.118], [3.299, 5.56, 8.143], [0.008, 7.974, 9.651], [1.164, 3.279, 10.029], [-2.822, 5.097, 9.964], [-0.305, 5.496, 10.101], [3.818, 5.716, 10.012], [-1.663, 2.742, 10.236], [-5.586, 4.181, 11.268], [-2.418, 7.147, 11.318], [1.969, 5.359, 11.542], [-3.713, 2.41, 11.894], [-0.126, 1.344, 11.952], [3.429, 3.524, 12.59], [-0.577, 5.554, 12.691], [1.005, 3.31, 15.227], [-2.97, 4.684, 15.277], [4.183, 6.052, 15.242], [0.192, 7.45, 15.275], [-1.361, 2.837, 16.339], [-5.346, 4.268, 16.327], [1.807, 5.625, 16.326], [-2.16, 7.013, 16.363], [3.448, 3.821, 17.711], [-0.522, 5.164, 17.769], [0.286, 1.046, 17.763], [-3.724, 2.426, 17.695], [1.107, 3.352, 18.873], [-2.926, 4.729, 18.778], [4.267, 6.128, 18.764], [0.304, 7.486, 18.779]]}}, {"contact_face": "(01-12)", "contact_strains_percent": [6.1, 0.5], "area_angstrom2": 61.6, "formula": "Ga59N56Pt16Te18", "electron_barrier_eV": 1.59, "hole_barrier_eV": 1.56, "interface_energy_J_per_m2": 1.44, "rough_electron_barrier_at_the_opposite_face_eV": 0.32, "k_mesh": [4, 4, 1], "largest_force_eV_per_angstrom": 0.031, "relaxation_settled": true, "thickest_mixed_layer_angstrom": 0.0, "contact_atoms": 34, "contact_atoms_over_3.6_angstrom_from_the_semiconductors": 20, "structure_from_the_learned_potential": {"lattice_angstrom": [[6.377, 5.523, 0.0], [-7.971, 2.761, 0.0], [3.179, 2.798, 36.085]], "species": ["Pt", "Pt", "Pt", "Te", "Te", "Te", "Pt", "Te", "Ga", "Ga", "Ga", "Ga", "Ga", "Ga", "N", "N", "Ga", "N", "N", "N", "N", "N", "Ga", "Ga", "Ga", "Ga", "Ga", "Ga", "Ga", "N", "N", "N", "N", "N", "N", "N", "Ga", "Ga", "Ga", "Ga", "Ga", "Ga", "Ga", "N", "N", "N", "N", "N", "N", "N", "Ga", "Ga", "Ga", "Ga", "Ga", "Ga", "Ga", "N", "N", "N", "N", "N", "N", "N", "Ga", "Ga", "Ga", "Ga", "Ga", "Ga", "Ga", "N", "N", "N", "N", "N", "N", "N", "Ga", "Ga", "Ga", "Ga", "Ga", "Ga", "Ga", "N", "N", "N", "N", "N", "N", "N", "Ga", "Ga", "Ga", "Ga", "Ga", "Ga", "Ga", "N", "N", "N", "N", "N", "N", "N", "Ga", "Ga", "Ga", "Ga", "Ga", "Ga", "Ga", "N", "N", "N", "N", "N", "N", "N", "Ga", "Ga", "Ga", "Te", "Te", "Pt", "Pt", "Pt", "Pt", "Te", "Te", "Te", "Te", "Pt", "Pt", "Pt", "Pt", "Te", "Te", "Te", "Te", "Pt", "Pt", "Pt", "Pt", "Te", "Te", "Te", "Te"], "cartesian_positions_angstrom": [[-0.976, 4.411, -15.902], [2.154, 6.678, -15.696], [-3.171, 3.487, -14.624], [2.443, 5.121, -13.431], [-0.913, 2.804, -13.318], [-6.274, 2.572, -12.96], [-0.21, 5.419, -13.191], [-2.884, 5.755, -13.273], [3.156, 5.53, -10.813], [-0.008, 5.523, -10.753], [-4.838, 2.74, -10.694], [-1.582, 2.748, -10.752], [-3.17, 5.505, -10.683], [1.592, 2.781, -10.301], [-1.582, 0.878, -10.179], [-3.206, 3.639, -10.127], [6.45, 5.504, -10.72], [3.21, 3.698, -10.072], [1.592, 6.428, -10.061], [-6.376, 3.705, -9.941], [-0.022, 3.691, -10.025], [-1.59, 6.442, -10.038], [1.597, 6.43, -8.1], [-3.199, 3.661, -8.115], [-1.59, 0.907, -8.146], [3.22, 3.699, -8.052], [-0.029, 3.701, -8.04], [-1.587, 6.442, -8.084], [-6.379, 3.665, -7.989], [6.357, 5.517, -7.461], [1.598, 2.78, -7.476], [-1.607, 2.741, -7.495], [-3.18, 5.5, -7.483], [-4.774, 2.744, -7.46], [3.201, 5.532, -7.48], [0.002, 5.532, -7.455], [-4.774, 2.754, -5.492], [-3.184, 5.514, -5.504], [-1.599, 2.753, -5.51], [0.002, 5.528, -5.491], [-0.012, -0.002, -5.492], [1.597, 2.769, -5.49], [3.194, 5.528, -5.504], [-6.377, 3.68, -4.889], [3.195, 3.683, -4.887], [-3.184, 3.678, -4.88], [-1.597, 6.441, -4.879], [-1.597, 0.922, -4.876], [-0.006, 3.68, -4.887], [1.599, 6.438, -4.877], [-6.377, 3.682, -2.917], [3.188, 3.682, -2.917], [-3.188, 3.682, -2.917], [-1.594, 6.443, -2.917], [-1.594, 0.92, -2.917], [-0.0, 3.682, -2.917], [1.594, 6.443, -2.917], [-4.783, 2.761, -2.277], [-3.188, 5.522, -2.277], [-1.594, 2.761, -2.277], [-0.0, 5.522, -2.277], [0.0, 0.0, -2.277], [1.594, 2.761, -2.277], [3.188, 5.522, -2.277], [-4.783, 2.761, -0.32], [-3.188, 5.522, -0.32], [-1.594, 2.761, -0.32], [-0.0, 5.522, -0.32], [0.0, 0.0, -0.32], [1.594, 2.761, -0.32], [3.188, 5.522, -0.32], [-6.377, 3.682, 0.32], [3.188, 3.682, 0.32], [-3.188, 3.682, 0.32], [-1.594, 6.443, 0.32], [-1.594, 0.92, 0.32], [-0.0, 3.682, 0.32], [1.594, 6.443, 0.32], [-6.377, 3.682, 2.277], [3.188, 3.682, 2.277], [-3.188, 3.682, 2.277], [-1.594, 6.443, 2.277], [-1.594, 0.92, 2.277], [-0.0, 3.682, 2.277], [1.594, 6.443, 2.277], [-4.783, 2.761, 2.917], [-3.188, 5.522, 2.917], [-1.594, 2.761, 2.917], [-0.0, 5.522, 2.917], [0.0, 0.0, 2.917], [1.594, 2.761, 2.917], [3.188, 5.522, 2.917], [-4.78, 2.77, 4.865], [-3.176, 5.527, 4.872], [-1.602, 2.745, 4.873], [-0.005, 5.535, 4.867], [-0.012, 0.004, 4.871], [1.597, 2.762, 4.86], [3.206, 5.528, 4.871], [-6.385, 3.681, 5.508], [3.193, 3.686, 5.518], [-3.187, 3.682, 5.531], [-1.602, 6.46, 5.494], [-1.593, 0.917, 5.59], [-0.007, 3.672, 5.442], [1.616, 6.45, 5.466], [-6.434, 3.676, 7.45], [3.204, 3.664, 7.459], [0.009, 3.759, 7.37], [1.534, 6.436, 7.405], [-1.532, 6.447, 7.474], [-1.548, 0.885, 7.586], [-3.212, 3.682, 7.485], [0.017, -0.03, 8.238], [3.158, 5.527, 8.145], [0.015, 5.518, 7.98], [-1.562, 2.78, 8.097], [1.568, 2.78, 8.014], [-4.807, 2.746, 8.066], [-3.163, 5.527, 8.089], [1.428, 3.039, 9.917], [-5.302, 2.703, 9.932], [-2.901, 5.585, 10.008], [-1.265, 3.019, 10.203], [2.621, 5.54, 10.232], [-1.286, 7.588, 10.367], [-4.854, 4.68, 11.268], [4.254, 4.326, 11.978], [0.672, 1.402, 12.224], [-0.448, 6.295, 12.426], [-3.464, 3.278, 12.919], [1.962, 3.422, 13.372], [5.002, 6.236, 13.601], [-2.495, 5.517, 13.896], [-5.817, 2.66, 13.978], [-4.803, 4.868, 15.312], [-1.689, 7.618, 15.436], [1.848, 6.787, 15.756], [-1.255, 4.097, 15.724], [-7.002, 4.193, 16.622], [-3.8, 6.806, 16.793], [-0.233, 6.039, 17.167], [-3.405, 3.283, 17.03], [-2.507, 5.384, 18.57], [-5.793, 2.807, 18.386], [-1.992, 2.028, 18.897], [1.071, 4.928, 19.211], [-4.51, 4.436, 19.95], [-1.551, 7.486, 19.78]]}, "structure_relaxed_in_r2scan": {"lattice_angstrom": [[6.377, 5.523, 0.0], [-7.971, 2.761, 0.0], [3.203, 2.93, 36.008]], "species": ["Pt", "Pt", "Pt", "Te", "Te", "Te", "Pt", "Te", "Ga", "Ga", "Ga", "Ga", "Ga", "Ga", "N", "N", "Ga", "N", "N", "N", "N", "N", "Ga", "Ga", "Ga", "Ga", "Ga", "Ga", "Ga", "N", "N", "N", "N", "N", "N", "N", "Ga", "Ga", "Ga", "Ga", "Ga", "Ga", "Ga", "N", "N", "N", "N", "N", "N", "N", "Ga", "Ga", "Ga", "Ga", "Ga", "Ga", "Ga", "N", "N", "N", "N", "N", "N", "N", "Ga", "Ga", "Ga", "Ga", "Ga", "Ga", "Ga", "N", "N", "N", "N", "N", "N", "N", "Ga", "Ga", "Ga", "Ga", "Ga", "Ga", "Ga", "N", "N", "N", "N", "N", "N", "N", "Ga", "Ga", "Ga", "Ga", "Ga", "Ga", "Ga", "N", "N", "N", "N", "N", "N", "N", "Ga", "Ga", "Ga", "Ga", "Ga", "Ga", "Ga", "N", "N", "N", "N", "N", "N", "N", "Ga", "Ga", "Ga", "Te", "Te", "Pt", "Pt", "Pt", "Pt", "Te", "Te", "Te", "Te", "Pt", "Pt", "Pt", "Pt", "Te", "Te", "Te", "Te", "Pt", "Pt", "Pt", "Pt", "Te", "Te", "Te", "Te"], "cartesian_positions_angstrom": [[-1.0, 4.164, -15.871], [2.361, 6.599, -15.697], [-3.259, 3.426, -14.521], [2.409, 4.972, -13.362], [-0.946, 2.802, -13.304], [-6.268, 2.524, -12.975], [-0.241, 5.41, -13.213], [-2.912, 5.775, -13.292], [3.141, 5.522, -10.82], [-0.016, 5.515, -10.777], [-4.842, 2.739, -10.715], [-1.586, 2.755, -10.761], [-3.177, 5.518, -10.717], [1.589, 2.796, -10.414], [-1.588, 0.882, -10.174], [-3.212, 3.651, -10.126], [6.446, 5.502, -10.741], [3.21, 3.697, -10.052], [1.584, 6.431, -10.058], [-6.379, 3.723, -9.966], [-0.021, 3.696, -10.016], [-1.59, 6.441, -10.038], [1.594, 6.436, -8.114], [-3.2, 3.67, -8.135], [-1.593, 0.91, -8.166], [3.213, 3.698, -8.074], [-0.019, 3.701, -8.058], [-1.588, 6.446, -8.101], [-6.38, 3.684, -8.026], [6.36, 5.526, -7.463], [1.598, 2.784, -7.453], [-1.608, 2.746, -7.493], [-3.18, 5.507, -7.474], [-4.778, 2.754, -7.461], [3.2, 5.535, -7.476], [0.0, 5.535, -7.448], [-4.777, 2.758, -5.503], [-3.185, 5.516, -5.51], [-1.6, 2.755, -5.52], [0.0, 5.529, -5.497], [-0.011, 0.002, -5.504], [1.596, 2.771, -5.493], [3.194, 5.529, -5.513], [-6.378, 3.682, -4.881], [3.195, 3.686, -4.879], [-3.186, 3.68, -4.877], [-1.597, 6.445, -4.875], [-1.596, 0.925, -4.874], [-0.008, 3.682, -4.88], [1.599, 6.442, -4.874], [-6.377, 3.682, -2.917], [3.188, 3.682, -2.917], [-3.188, 3.682, -2.917], [-1.594, 6.443, -2.917], [-1.594, 0.92, -2.917], [0.0, 3.682, -2.917], [1.594, 6.443, -2.917], [-4.783, 2.761, -2.277], [-3.188, 5.522, -2.277], [-1.594, 2.761, -2.277], [0.0, 5.522, -2.277], [0.0, 0.0, -2.277], [1.594, 2.761, -2.277], [3.188, 5.522, -2.277], [-4.783, 2.761, -0.32], [-3.188, 5.522, -0.32], [-1.594, 2.761, -0.32], [0.0, 5.522, -0.32], [0.0, 0.0, -0.32], [1.594, 2.761, -0.32], [3.188, 5.522, -0.32], [-6.377, 3.682, 0.32], [3.188, 3.682, 0.32], [-3.188, 3.682, 0.32], [-1.594, 6.443, 0.32], [-1.594, 0.92, 0.32], [0.0, 3.682, 0.32], [1.594, 6.443, 0.32], [-6.377, 3.682, 2.277], [3.188, 3.682, 2.277], [-3.188, 3.682, 2.277], [-1.594, 6.443, 2.277], [-1.594, 0.92, 2.277], [0.0, 3.682, 2.277], [1.594, 6.443, 2.277], [-4.783, 2.761, 2.917], [-3.188, 5.522, 2.917], [-1.594, 2.761, 2.917], [0.0, 5.522, 2.917], [0.0, 0.0, 2.917], [1.594, 2.761, 2.917], [3.188, 5.522, 2.917], [-4.786, 2.768, 4.874], [-3.184, 5.527, 4.878], [-1.605, 2.744, 4.88], [-0.007, 5.533, 4.873], [-0.013, 0.007, 4.881], [1.595, 2.759, 4.871], [3.203, 5.526, 4.88], [-6.385, 3.683, 5.512], [3.189, 3.686, 5.52], [-3.19, 3.682, 5.52], [-1.606, 6.459, 5.479], [-1.597, 0.918, 5.585], [-0.009, 3.672, 5.44], [1.612, 6.448, 5.463], [-6.428, 3.682, 7.477], [3.193, 3.666, 7.476], [0.009, 3.761, 7.378], [1.534, 6.438, 7.412], [-1.544, 6.45, 7.461], [-1.557, 0.886, 7.592], [-3.215, 3.684, 7.478], [0.017, -0.032, 8.205], [3.152, 5.528, 8.147], [0.004, 5.529, 7.968], [-1.57, 2.785, 8.087], [1.562, 2.784, 8.036], [-4.805, 2.752, 8.064], [-3.167, 5.524, 8.076], [1.419, 3.04, 9.954], [-5.212, 2.639, 9.96], [-2.898, 5.566, 9.996], [-1.284, 3.063, 10.183], [2.649, 5.556, 10.246], [-1.262, 7.581, 10.328], [-4.835, 4.659, 11.262], [4.333, 4.293, 11.964], [0.676, 1.333, 12.128], [-0.416, 6.268, 12.389], [-3.433, 3.284, 12.948], [1.903, 3.385, 13.356], [5.035, 6.214, 13.593], [-2.416, 5.489, 13.865], [-5.787, 2.605, 13.908], [-4.76, 4.802, 15.246], [-1.657, 7.595, 15.408], [1.91, 6.757, 15.697], [-1.17, 4.056, 15.706], [-6.94, 4.159, 16.581], [-3.757, 6.728, 16.746], [-0.164, 6.033, 17.077], [-3.346, 3.249, 16.994], [-2.403, 5.34, 18.514], [-5.746, 2.77, 18.346], [-1.939, 2.023, 18.903], [1.247, 4.862, 19.042], [-4.432, 4.391, 19.864], [-1.512, 7.478, 19.673]]}}], "notes_on_the_results": {"notes": ["the search could add or remove atoms at the chemical potentials given, as if from a reservoir, and the interface energy includes what that gained; had the two crystals been their only source, with pure elements left over, the same cells would give 1.57 J/m², or less if those elements reacted in turn"]}, "run_times": ["structure search with the learned potential PET-MAD, 2 runs (148 to 155 atoms): 646 to 950 s each on 16 vCPUs (AMD EPYC).", "r²SCAN relaxation in our DFT code (148 atoms): 223 s on 16 vCPUs (Intel Xeon).", "r²SCAN single point in our DFT code (148 atoms): 1,238 s on 16 vCPUs (Intel Xeon).", "structure search with the learned potential PET-MAD (149 atoms): 826 s on 16 vCPUs (AMD EPYC).", "r²SCAN relaxation of a contact's cell in our DFT code (149 atoms): 287 s on 16 vCPUs (Intel Xeon).", "r²SCAN single point of a contact's cell in our DFT code (149 atoms): 95 s on 32 vCPUs (Intel Xeon).", "r²SCAN single point of the bulk semiconductor in our DFT code (4 atoms): 16 s on 16 vCPUs (Intel Xeon).", "r²SCAN single points of the bulk references in our DFT code, 4 runs (2 to 4 atoms): 7 to 21 s each on 8 vCPUs (AMD EPYC, Intel Xeon).", "r²SCAN single points of the bulk references in our DFT code, 2 runs (1 to 4 atoms): 4 to 7 s each on 16 vCPUs (AMD EPYC)."]}